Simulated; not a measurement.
{"formula": "Mn2HfTe4", "space_group": "C2/m", "property": "dielectric response", "method": {"name": "PBEsol+U (U = 3.9 eV on Mn) perturbation theory, at 0 K", "program": "dft", "known_error": "In our tests of PBEsol on magnetic insulators, nearly all with a U, the electronic permittivity was typically 17% above the measured one (17 crystals, whose mean errors ran from 5 to 40%), and the static one typically 15% off, mostly too high, and at worst by about 43% (19, many measured at room temperature)."}, "notes": ["The values leave out spin–orbit coupling.", "The remaining notes are on the crystal's structure and ground state.", "r²SCAN+rVV10 can choose the wrong magnetic order, or give one to a crystal that really has none."], "caution": "The crystal's structure or ground state is in some doubt; see the notes after the results.", "values": {"static_permittivity": null, "electronic_permittivity": null, "ionic_permittivity": null, "refractive_index": null, "principal_refractive_indices": null, "birefringence": null, "reflectance_below_the_gap": null, "electronic_polarisability_Å3_per_formula_unit": null, "static_permittivity_tensor": null, "electronic_permittivity_tensor": null, "born_charges_e": null, "infrared_active_frequencies_cm-1": null, "permittivity_that_each_adds": null, "other_optical_frequencies_cm-1": null, "highest_polar_longitudinal_frequency_cm-1": null}, "structure": {"cell": {"a": 14.622, "b": 4.045, "c": 7.173, "beta": 117.59}, "sites": [["Mn", "4i", 0.2598, 0, 0.3059], ["Hf", "2a", 0, 0, 0], ["Te", "4i", 0.1124, 0, 0.4475], ["Te", "4i", 0.3654, 0, 0.0301]], "relaxed_in": "r²SCAN+rVV10", "starting_structure": "a calculated one from the Alexandria database"}, "ground_state": {"method": "r²SCAN+rVV10", "program": "dft", "energy_above_hull_meV_per_atom": 57, "magnetic_order": "antiferromagnetic"}, "notes_on_the_results": {"notes": ["No permittivity is given. In r²SCAN+rVV10 the gap is under 0.3 eV, so the crystal was relaxed again in PBEsol+U, with a U of 3.9 eV on Mn. These results are for that crystal, and the structure that is given is the one from which it began. The new cell is 0.2% larger, and its gap on the k-mesh is 0.05 eV. In PBEsol+U the crystal has no gap, so it screens a steady field completely.", "The remaining notes are on the crystal's structure and ground state.", "Calculated moments can open a gap as narrow as this crystal's in one that is really a metal, as r²SCAN's do in TaSe₂, though a real gap may also be wider."]}, "run_times": {"this_property": ["r²SCAN+U+rVV10 single point, 4 runs (7 atoms, spin-polarised): from 14 s (36 k-points, light settings) to 24 s (48 k-points) on 4 vCPUs (Intel Xeon), summing to 75 s.", "r²SCAN+U+rVV10 single point, 2 runs (7 atoms, spin-polarised): 20 s (288 k-points) and 20 s (200 k-points) on 16 vCPUs (Intel Xeon).", "r²SCAN+U+rVV10 search for the lowest filling of the orbitals, 2 runs (7 atoms, 16 k-points, spin-polarised, light settings): 20 to 21 s each on 4 vCPUs (Intel Xeon).", "r²SCAN+U+rVV10 relaxation (7 atoms, 96 k-points, spin-polarised, 7 steps): 40 s on 16 vCPUs (Intel Xeon).", "PBEsol+U single point, 4 runs (7 atoms, spin-polarised): from 11 s (36 k-points, light settings) to 15 s (48 k-points) on 4 vCPUs (Intel Xeon), summing to 51 s.", "PBEsol+U single point (7 atoms, 480 k-points, spin-polarised): 40 s on 16 vCPUs (Intel Xeon).", "PBEsol+U search for the lowest filling of the orbitals, 2 runs (7 atoms, 16 k-points, spin-polarised, light settings): 9 to 10 s each on 4 vCPUs (Intel Xeon).", "PBEsol+U relaxation (7 atoms, 243 k-points, spin-polarised, 6 steps): 38 s on 16 vCPUs (Intel Xeon).", "PBEsol+U single point with band energies, 3 runs (7 atoms, 480 k-points, spin-polarised): from 20 s (bands at 25 k-points) to 74 s (bands at 316 k-points) on 16 vCPUs (Intel Xeon), summing to 2.0 min.", "Together these used 86 vCPU-minutes."]}}